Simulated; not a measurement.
{"formula": "ScRuSb", "space_group": "P-62m", "property": "Mössbauer parameters", "of": {"nucleus": "99Ru"}, "method": {"name": "r²SCAN", "program": "dft", "known_error": "In our tests its isomer shifts missed 11 measured ones by 0.06 mm/s on average, of a range of 1.9."}, "notes": ["The parameters are for atoms at rest. Velocities are for the γ ray of 89.4 keV. The coupling is eQVzz, for the excited level's tabulated quadrupole moment Q of +231 mb (Stone, IAEA, INDC(NDS)-0833, 2021).", "The isomer shift is against Ru metal, from the density at the nucleus by a straight line that is fitted to the measured shifts of 11 sites. Four of those are complex ions, which we calculated in salts of our own choice. We haven't compared this nucleus's calculated couplings with measured ones.", "Spin–orbit coupling is left out, which can move the gradients at and beside Sb. In our tests it moved some heavy elements' by next to nothing, and Bi's in Bi₂Se₃ by over half."], "caution": "Some of these results are doubtful; see the notes after them.", "structure": {"cell": {"a": 6.975, "c": 4.018}, "sites": [["Sc", "3f", 0.416, 0, 0], ["Ru", "3g", 0.7569, 0, 0.5], ["Sb", "1a", 0, 0, 0], ["Sb", "2d", "1/3", "2/3", 0.5]], "relaxed_in": "r²SCAN", "starting_structure": "a calculated one from the Alexandria database"}, "values": {"sites": {"Ru": {"isomer_shift_mm_per_s": -0.58, "quadrupole_coupling_mm_per_s": -0.11, "Vzz_1e21_V_per_m2": -1.37, "asymmetry": 0.65, "Vzz_axis": "at right angles to c"}}}, "ground_state": {"method": "r²SCAN", "program": "dft", "energy_above_hull_meV_per_atom": 68, "magnetic_order": "none"}, "notes_on_the_results": {"notes": ["At Ru, a coarser mesh of k-points changes the quadrupole coupling by 0.01 mm/s.", "By Löwdin's projections, Ru's d orbitals hold 7.63 electrons, and dxy + dx²−y² − (dxz + dyz)/2 − dz² is +0.03, with z along the axis of Vzz. These counts move charge from anions to cations, so they compare only between sites with like neighbours, and to about 0.03 electron. A positive imbalance makes Vzz more positive, but uneven p orbitals, which aren't counted, often outweigh it."]}, "run_times": {"this_property": ["r²SCAN single point with electric field gradients (9 atoms, 2,880 k-points): 17 s on 16 vCPUs (AMD EPYC).", "r²SCAN single point with electric field gradients (9 atoms, 1,296 k-points): 26 s on 4 vCPUs (AMD EPYC).", "r²SCAN single point (9 atoms, 588 k-points): 32 s on 4 vCPUs (AMD EPYC).", "Together these used 8.4 vCPU-minutes."]}}